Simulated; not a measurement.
{"formula": "Na2ZnCoF7", "space_group": "Imma", "property": "magnetic ground state among collinear orders", "method": {"name": "r²SCAN+U (U = 2.3 eV on Co)", "program": "dft", "known_error": "On oxides and halides with a U in our tests, it told rightly whether a magnet has a net moment or is an antiferromagnet in 158 of 184, missed measured ordered moments by 0.3 μB on average, and gave an order to 10 of 11 that really have none. Its competing phases and elements may have used any of our builds. Put on one zero, their energies agreed within 0.13 meV per atom in nine of ten, but about one magnetic run in fifty ended in another state."}, "notes": ["The moments are spins alone, and a site's is that within a sphere whose radius is about 0.4 of its atom's shortest bond.", "A label such as F2 counts that element's sites, in the structure's order.", "In our tests on five chlorides and bromides, the gap in r²SCAN with a U was up to 1.5 eV too narrow. We have tested no fluoride, whose gap may be several eV too narrow."], "caution": "Some of these results are doubtful; see the notes after them.", "values": {"magnetic_order": "antiferromagnetic", "kind_of_order_is_decided_in_this_method": true, "net_moment_μB_per_formula_unit": 0.0, "site_moments_μB": {"Co": [3.16, -3.16], "F2": [0.11, -0.11], "F3": [0.09, -0.09]}, "list_of_orders": [{"order": "the ground state's order (spins opposed in 1/3 of the Co–Co pairs at 5.16 Å and none at 7.20 Å)", "energy_meV_per_magnetic_atom": -2.0}, {"order": "spins opposed in 2/3 of the Co–Co pairs at 5.16 Å and all at 7.20 Å", "energy_meV_per_magnetic_atom": -1.5}, {"order": "spins opposed in all of the Co–Co pairs at 5.16 Å and none at 7.20 Å", "energy_meV_per_magnetic_atom": -1.2}, {"order": "spins opposed in 1/3 of the Co–Co pairs at 5.16 Å and all at 7.20 Å", "energy_meV_per_magnetic_atom": -0.8}, {"order": "parallel spins", "energy_meV_per_magnetic_atom": 0}]}, "structure": {"cell": {"a": 7.204, "b": 10.3, "c": 7.384}, "sites": [["Na", "4a", 0, 0, 0], ["Na", "4c", 0.25, 0.25, 0.25], ["Zn", "4d", 0.25, 0.25, 0.75], ["Co", "4b", 0, 0, 0.5], ["F", "4e", 0, 0.25, 0.8549], ["F", "8h", 0, 0.0898, 0.2715], ["F", "16j", 0.2002, 0.1157, 0.558]], "relaxed_in": "r²SCAN+U (U = 2.3 eV on Co)", "starting_structure": "a guess, made by putting other elements into another crystal's structure, and relaxing or resizing it with learned potentials"}, "ground_state": {"method": "r²SCAN+U", "program": "dft", "energy_above_hull_meV_per_atom": 11}, "notes_on_the_results": {"notes": ["By their coarse meshes of k-points, the list's energies can be several meV off.", "Spins are opposed in 1/3 of the Co–Co pairs at 5.16 Å and in none at 7.20 Å. The spins form alternating (010) layers, 5.2 Å apart.", "This is the lowest state found from 12 collinear starts. The list's distances and energies, per Co, are from rougher runs with fewer k-points, on one structure close to the final one. With the two compared states relaxed and with the full k-points, this state lies 2.0 meV per Co below parallel spins. The list leaves out further states, from −0.7 up.", "The electrons with a U may settle in several states, and this is the lowest that a search found in this cell."]}}